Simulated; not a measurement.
{"formula": "Sn4SeS3", "space_group": "Pm", "property": "electric field gradients and quadrupole couplings", "method": {"name": "r²SCAN+rVV10", "program": "dft", "known_error": "In our tests on 74 crystals, 83 quadrupole couplings of various elements lay typically 10% from the measured ones, and within 25% four times in five, though small ones can be far off."}, "notes": ["The gradients are for atoms at rest. Vzz is the tensor's principal value of largest size. A coupling is the size of eQVzz/h, for the isotope's tabulated quadrupole moment Q (Stone, IAEA, INDC(NDS)-0833, 2021). A site's number counts its element's sites in the structure's order.", "Spin–orbit coupling is left out, which can move the gradients at and beside Sn. In our tests it moved some heavy elements' by next to nothing, and Bi's in Bi₂Se₃ by over half."], "caution": "The crystal's structure or ground state is in some doubt; see the notes after the results.", "values": {"sites": {"Sn1": {"Vzz_1e21_V_per_m2": -12.5, "asymmetry": 0.42}, "Sn2": {"Vzz_1e21_V_per_m2": -12.5, "asymmetry": 0.33}, "Sn3": {"Vzz_1e21_V_per_m2": -11.6, "asymmetry": 0.4}, "Sn4": {"Vzz_1e21_V_per_m2": -13.7, "asymmetry": 0.28}, "Se": {"Vzz_1e21_V_per_m2": -6.76, "asymmetry": 0.48}, "S1": {"Vzz_1e21_V_per_m2": -4.12, "asymmetry": 0.13, "Vzz_axis": "at 55° to its shortest bond (to Sn)", "isotope": "33S", "quadrupole_coupling_size_MHz": 6.92, "highest_NQR_line_MHz": 3.47}, "S2": {"Vzz_1e21_V_per_m2": -4.17, "asymmetry": 0.15, "Vzz_axis": "at 59° to its shortest bond (to Sn)", "isotope": "33S", "quadrupole_coupling_size_MHz": 7.0, "highest_NQR_line_MHz": 3.51}, "S3": {"Vzz_1e21_V_per_m2": -4.62, "asymmetry": 0.07, "Vzz_axis": "at 55° to its shortest bond (to Sn)", "isotope": "33S", "quadrupole_coupling_size_MHz": 7.75, "highest_NQR_line_MHz": 3.88}}}, "structure": {"cell": {"a": 4.498, "b": 3.996, "c": 11.243, "beta": 90.02}, "sites": [["Sn", "1a", 0, 0, 0], ["Sn", "1a", 0.2268, 0, 0.5114], ["Sn", "1b", 0.4645, 0.5, 0.2675], ["Sn", "1b", 0.7296, 0.5, 0.7713], ["Se", "1a", 0.8785, 0, 0.2418], ["S", "1a", 0.3499, 0, 0.7413], ["S", "1b", 0.3758, 0.5, 0.0357], ["S", "1b", 0.8476, 0.5, 0.543]], "relaxed_in": "r²SCAN+rVV10", "starting_structure": "a calculated one from the Open Quantum Materials Database"}, "ground_state": {"method": "r²SCAN+rVV10", "program": "dft", "energy_above_hull_meV_per_atom": 4, "magnetic_order": "none"}, "notes_on_the_results": {"notes": ["By Löwdin's projections, S1's p orbital along the axis of Vzz holds 1.63 electrons, and the two across it 1.49 each on average; S2's p orbital along the axis of Vzz holds 1.63 electrons, and the two across it 1.49 each on average; S3's p orbital along the axis of Vzz holds 1.64 electrons, and the two across it 1.49 each on average. These counts move charge from anions to cations, so they compare only between sites with like neighbours, and to about 0.03 electron. In our tests an imbalance of under 0.2 electron followed the gradient poorly.", "The remaining notes are on the crystal's structure and ground state.", "At its size, the gap in r²SCAN+rVV10 is typically 20 to 40% too narrow, by our tests, and can be under half the real one."]}, "run_times": {"this_property": ["r²SCAN+rVV10 single point with electric field gradients (8 atoms, 196 k-points): 29 s on 4 vCPUs (AMD EPYC).", "r²SCAN+rVV10 single point (8 atoms, 196 k-points): 31 s on 4 vCPUs (AMD EPYC).", "Together these used 4.0 vCPU-minutes."]}}